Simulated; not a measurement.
{"formula": "Nb14VW", "space_group": "P4/mmm", "property": "Bader charges", "method": {"name": "r²SCAN, with Bader's analysis of the density", "program": "our DFT code", "known_error": "In our tests on over 100 crystals, our DFT code's and VASP's mean charges of an element differed by 0.01 e in the median, and by about 0.3 e at most, in perchlorates, where our DFT code's match a calculation with all the electrons."}, "notes": ["Sites are numbered by element in the order of the structure's list, and are given only where an element's atoms differ by 0.05 e or more.", "A Bader charge is not an oxidation state: in a salt it's usually smaller, and in an alloy it also counts how the atoms share the space.", "Our own script averages the atoms' charges, and gives any maximum of the density on a bond between two like atoms of a non-metal or metalloid to those atoms.", "Electrons between the atoms, as in an electride, count as an atom's unless the density has a maximum there.", "The values leave out spin–orbit coupling.", "The remaining notes are on the crystal's structure and ground state.", "r²SCAN can give a metal moments that are too large, or that the real one lacks, and can choose the wrong order."], "structure": {"cell": {"a": 6.555, "c": 6.576}, "sites": [["Nb", "1a", 0, 0, 0], ["Nb", "1c", 0.5, 0.5, 0], ["Nb", "2e", 0, 0.5, 0.5], ["Nb", "2f", 0, 0.5, 0], ["Nb", "8r", 0.251, 0.251, 0.2538], ["V", "1b", 0, 0, 0.5], ["W", "1d", 0.5, 0.5, 0.5]], "relaxed_in": "r²SCAN", "starting_structure": "a calculated one from the Alexandria database"}, "values": {"mean_charges_e": {"Nb": 0.06, "V": 0.21, "W": -1.0}, "charges_of_unlike_sites_e": {"Nb1": -0.09, "Nb2": 0.06, "Nb3": 0.03, "Nb4": 0.01, "Nb5": 0.09}, "mean_basin_volumes_Å3": {"Nb": 17.6, "V": 14.3, "W": 21.2}}, "ground_state": {"method": "r²SCAN", "program": "our DFT code", "energy_above_hull_meV_per_atom": 19, "magnetic_order": "antiferromagnetic"}, "run_times": {"this_property": ["Our DFT code, r²SCAN single point with Bader charges (32 atoms, 7×7×7 k-mesh, spin-polarised): 2.2 min on 16 vCPUs (Intel Xeon)."]}}